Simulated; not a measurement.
{"fragment": "chd", "formula": "C6H8", "abbreviations": {"chd": "1,3-cyclohexadiene, C6H8"}, "face": "hexagonal MoSi₂(10-11)", "about": "Part of a network of reactions for the thermal atomic layer deposition of MoSi2 on itself. The slab was cut from the crystal at rev-vdW-DF2's lattice (a = 4.612, c = 6.600 Å), and is 6.8 Å thick, with its lowest 45% of atoms held and Si outermost. In rev-vdW-DF2 it had the lowest surface energy, by only 0.7%, of 24 endings of 6 low-index faces that aren't polar, each in its smallest cell, at chemical potentials midway between those of the film's equilibria with its two neighbouring solids. In rev-vdW-DF2's tests of this slab with Cl, CO and an adatom, a finer k-mesh than the energies' moved an energy of adsorption by up to 0.02 eV (1.5%), a wider cell (where the site was the same) by 0.02 eV (1.3%), and more held layers by 0.03 eV (2.0%), where the percentages are of those energies' mean size. The solid MoSi2 of a cycle's reactions is the usual form, against which this one's static energy is +0.028 eV an atom in rev-vdW-DF2. The film is taken to be this form of the crystal, though it may grow in another, or be amorphous.", "method": "Plane-wave PAW DFT. rev-vdW-DF2 made the structures and vibrations, from starts that learned potentials proposed, and r²SCAN+rVV10, optB88-vdW and RPBE are single points on those structures. optB88-vdW is close kin to rev-vdW-DF2, so their agreement shows little, and RPBE has no dispersion, so it binds large fragments too weakly. A star marks what is adsorbed. Each fragment is alone in its cell on a clean face, where a film that grows is crowded and rough. Energies are electronic, with no zero-point energy unless they say so. The slab is Mo18Si42, with its lowest 27 atoms held, in a cell of 1.07 nm² by 25 Å, with a dipole correction. Its k-mesh is 2×2 shifted for structures and 3×3 for energies, which are extrapolated from a Gaussian smearing of 0.2 eV. Each energy had a search for lower electronic states. rev-vdW-DF2's also tested for a magnet, and the other methods have spin only where it found one. Free molecules and solids were relaxed in rev-vdW-DF2 too, in cells and meshes of their own, and each method has one cutoff for them and the slab. Atoms count as bonded within 1.22 times the sum of their covalent radii plus 0.1 Å, and hollows of different stacking aren't told apart. Wavenumbers are with the slab held still, so by the reduced mass the stretch of a bond to one of its atoms is too low, by up to about half where that atom is much the lighter.", "search": "The learned potential PET-MAD relaxed 112 starts, which were made by docking it at random sites. It then tried 96 changes to the lowest. Another learned potential relaxed 144 more starts. DFT relaxed 5 of the proposed structures.", "known_errors": ["Against 9 binding energies of H, O and small molecules on Ru, Rh and Ir, derived from measurements, the mean absolute error was 0.33 eV (29% of the mean size) in rev-vdW-DF2, 0.49 (43%) in r²SCAN+rVV10, 0.33 (29%) in optB88-vdW and 0.29 (25%) in RPBE. In rev-vdW-DF2, all of them were too strong. RPBE's error is mostly that of NH₃ and two alkanes, which it binds too weakly or not at all. In rev-vdW-DF2, 7 differences between them of over 0.2 eV (0.61 on average) were 25% off, and 100% had the right sign. So rev-vdW-DF2 missed our pass mark (0.2 eV and 25%, with differences under 50% off and 85% right in sign). Trends between faces are barely tested. No measured case had a halogen, a precursor or a large ligand, or was on Mo or a compound.", "A random 75 early fragments were searched again, about three times as hard and from another seed. In rev-vdW-DF2 that found a state over 0.1 eV lower (3% of a mean formation energy) in 6 of them, by at most 0.8 eV. The larger ones among them had had about 50 to 65 starts on PET-MAD, where later ones have 112."], "first_starts_that_became_something_else_on_PET-MAD": {"cyclo[CCHCH2CH2CHCH]* + H*": 3, "cyclo[CH(CH)CH2CH2CHCH]*": 1}, "adsorption_energy_eV": {"reaction": "chd(g) → chd*", "rev-vdW-DF2": -1.47, "r²SCAN+rVV10": -1.69, "optB88-vdW": -1.46, "RPBE": -0.42, "range": "1.27 eV, 101% of their mean size (0.23 eV without RPBE)", "signs": "agree"}, "formation_energy_eV": {"reaction": "6 CH4(g) → chd* + 8 H2(g)", "rev-vdW-DF2": 5.08, "r²SCAN+rVV10": 5.71, "optB88-vdW": 5.04, "RPBE": 6.84, "range": "1.80 eV, 32% of their mean size (0.67 eV without RPBE)", "signs": "agree"}, "desorption": {"about": "Whole, by detailed balance with an ideal gas, assuming that every collision sticks with no barrier, on 15 sites a nm². It may react sooner. The adsorbate's atoms vibrate harmonically on a rigid slab, with imaginary modes and those under 50 cm⁻¹ raised to that, which understates the entropy of what is loosely bound.", "°C": [200, 300, 400], "rev-vdW-DF2_zero_point_change_on_adsorbing_eV": 0.04, "free_energy_of_adsorption_at_10_Pa_eV": {"rev-vdW-DF2": [-0.1, 0.18, 0.45], "r²SCAN+rVV10": [-0.32, -0.04, 0.24], "optB88-vdW": [-0.09, 0.19, 0.46]}, "log10_rate_constant_per_s": {"rev-vdW-DF2": [2.9, 5.5, 7.3], "r²SCAN+rVV10": [0.6, 3.6, 5.6], "optB88-vdW": [3.0, 5.6, 7.3], "range": [2.4, 2.0, 1.7]}, "unbound_at_this_structure_or_too_weakly_bound_for_a_rate_in": ["RPBE"]}, "in_rev-vdW-DF2": {"bonded": "C to 1 Si (×2)", "bonds_to_the_slab_Å": {"C3–Si(s)": [1.98], "C5–Si(s)": [1.93]}, "own_bonds_Å": {"C1–C3": 1.49, "C3–C5": 1.54, "C5–C7": 1.54, "C7–C10": 1.53, "C1–C13": 1.34, "C10–C13": 1.5}, "bader_charge_e": -1.1, "bader_charges_e": {"C1": -0.05, "C3": -0.54, "C5": -0.61, "C7": 0.05, "C10": 0.04, "C13": -0.04}, "work_function_eV": {"clean": 5.07, "with_it": 4.49}, "largest_move_of_a_slab_atom_Å": 0.25, "wavenumbers_cm-1": "51 70 124 149 205 274 352 443 514 534 591 699 742 816 863 912 936 949 981 1008 1042 1057 1091 1127 1173 1208 1245 1263 1310 1321 1377 1415 1431 1624 2857 2885 2911 2925 2949 2956 3040 3064", "poses_and_their_eV_above_it_on_the_structures_mesh": [["C to 1 Si (×2)", 0.0], ["C to 1 Si (×2)", 0.06], ["C to 1 Si (×2)", 0.11], ["C to 1 Mo; C to 1 Si (×2)", 0.45]], "structure_Å": "C1 0.00 0.00 2.40; H2 1.03 -0.38 2.43; C3 -1.03 -0.89 1.79; H4 -1.07 -1.86 2.33; C5 -2.42 -0.25 1.69; H6 -3.19 -1.05 1.71; C7 -2.71 0.76 2.82; H8 -2.73 0.21 3.77; H9 -3.70 1.21 2.68; C10 -1.63 1.84 2.90; H11 -1.75 2.56 2.06; H12 -1.75 2.43 3.82; C13 -0.25 1.24 2.86; H14 0.58 1.84 3.23; Si(s) -0.48 -1.46 -0.02; Si(s) -2.59 0.51 -0.07"}, "run_times": ["a search for a fragment's poses with the learned potential PET-MAD (74 atoms): 488 s on 16 vCPUs (AMD EPYC).", "relaxations with a learned potential, and not DFT (74 atoms): 30 s on one shared H100.", "rev-vdW-DF2 relaxation of a slab, 6 runs (60 to 74 atoms): 35 to 179 s each on 16 vCPUs (AMD EPYC, Intel Xeon).", "rev-vdW-DF2 single point on a slab, with a search for lower electronic states, 3 runs (60 to 74 atoms): 21 to 159 s each on 16 vCPUs (AMD EPYC, Intel Xeon).", "r²SCAN+rVV10 single point on a slab, with a search for lower electronic states, 2 runs (60 to 74 atoms): 94 to 226 s each on 16 vCPUs (Intel Xeon).", "optB88-vdW single point on a slab, with a search for lower electronic states, 2 runs (60 to 74 atoms): 38 to 56 s each on 16 vCPUs (Intel Xeon).", "RPBE single point on a slab, with a search for lower electronic states, 2 runs (60 to 74 atoms): 33 to 40 s each on 16 vCPUs (Intel Xeon).", "rev-vdW-DF2 force constants of an adsorbate by finite differences in the DFT code, 3 runs (74 atoms): 263 to 318 s each on 16 vCPUs (AMD EPYC)."]}